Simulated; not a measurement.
{"guest": "Pd", "face": "Ru(10-15)", "about": "Pd in place of Ru, from the face inwards. That bears on whether it gathers at the face of a growing film of Ru, or is buried in it. The face was cut from the crystal with a = 2.71, c = 4.28 Å. It has narrow (0001) terraces, between steps of both close-packed sorts.", "method": "Plane-wave PAW DFT in VASP 6.6.1, with its usual datasets at 450 eV. rev-vdW-DF2 made the structures, from the proposals of the learned potential PET-MAD. RPBE, BEEF-vdW and r²SCAN+rVV10 are single points on those, with all lengths scaled to each one's own lattice. The face is an ideal one, in a small cell with no other defect, and energies are electronic unless they say otherwise. The slab is Ru78, 9.6 Å thick with its lowest 21 atoms held, in a cell of 1.01 nm² by 23.3 Å. Its k-mesh is 2×3 shifted for structures and 3×4 shifted for energies, which are extrapolated from a Gaussian smearing of 0.2 eV, and have a dipole correction. The slab's runs have no spin, and each state was tested for a magnet from one start in rev-vdW-DF2. Against rev-vdW-DF2's, lengths are +0.9% in RPBE, +0.8% in BEEF-vdW, -0.3% in r²SCAN+rVV10. The guest is counted from solid Pd, and the atom that it replaces from solid Ru.", "search": "One Ru atom was replaced in each of 4 of its planes. At each site, PET-MAD relaxed 32 starts up to 1.5 Å off the site, and DFT the lowest one or two that stayed within 2.4 Å of it and left the other atoms on theirs. Any structure in which whole planes of the film had slid was set aside, even if lower, since these values are for the unfaulted film. The guest may be lower between the atoms, on top of the face, or where a neighbour has filled the site, none of which is sought here, and nor is any barrier.", "known_errors": ["Our check against measurements, mostly quoted ones, had only lone atoms in pure metals, with no halogen and only two on a lattice site. It added the interstitials' zero-point energies. For the deepest H's energy against the enthalpy of solution in the bulk, in 14 cases (H), rev-vdW-DF2 was off by a mean 0.11 eV (24% of their mean size), and by 21% in the changes between them, which met our mark. The first figure is 42% in RPBE, 52% in BEEF-vdW and 23% in r²SCAN+rVV10. For the face's state against the deepest, beside the enthalpy of segregation, in 15 cases (C, S, Si and H), rev-vdW-DF2 was off by a mean 0.29 eV (23% of their mean size), and by 56% in the changes between them, which missed our mark. The first figure is 25% in RPBE, 25% in BEEF-vdW and 30% in r²SCAN+rVV10. Those on a lattice site were off by 0.70 eV (50%) and 0.75 eV (79%), against measurements that we had marked beforehand as weak.", "In random samples, the differences between a case's states and tops moved by a mean 0.01 eV (1% of their mean size) and at most 0.10 eV, in 174 cases, with two more k-points each way in rev-vdW-DF2. Lone atoms' formation energies then moved by a mean 0.01 eV (1% of their mean size) and at most 0.14 eV, in 171 cases. The Bader charges' grid wasn't tested.", "Our DFT code, a second code with its own datasets, differed on the energies between states and tops by a mean 0.02 eV (1% of their mean size) and at most 0.14 eV, in 122 cases, and in r²SCAN+rVV10 by a mean 0.02 eV (1% of their mean size) and at most 0.15 eV, in 122 cases. It didn't repeat the formation energies.", "On lattice sites, a larger slab moved those differences in rev-vdW-DF2 by a mean 0.11 eV (13% of their mean size) and at most 0.53 eV, in 18 cases, and the formation energies by a mean 0.09 eV (5% of their mean size) and at most 0.59 eV, in 20 cases.", "Between the atoms, a larger slab moved those differences in rev-vdW-DF2 by a mean 0.08 eV (4% of their mean size) and at most 0.37 eV, in 9 cases, and the formation energies by a mean 0.05 eV (4% of their mean size) and at most 0.20 eV, in 9 cases.", "With three times the starts, on the same potential, 1 of 119 states and 1 of 15 tops were new or over 0.05 eV lower."], "sites": [{"site_under_the_outermost_atoms_Å": 0.0, "the_guest_lies": "in the site", "formation_energy_eV": {"rev-vdW-DF2": -0.63, "RPBE": -0.63, "BEEF-vdW": -0.62, "r²SCAN+rVV10": -0.61, "range": "0.02 eV, 3% of their mean size", "signs": "agree"}, "energy_over_that_at_3.9_Å_eV": {"rev-vdW-DF2": -1.11, "RPBE": -1.14, "BEEF-vdW": -1.18, "r²SCAN+rVV10": -1.13, "range": "0.07 eV, 6% of their mean size", "signs": "agree"}, "in_rev-vdW-DF2": {"move_off_the_site_Å": 0.16, "height_over_the_clean_face's_outermost_atoms_Å": 0.16, "nearest_neighbours_Å": {"Ru": [2.66, 2.72, 2.72, 2.74, 2.74, 2.76, 2.77]}, "bader_charge_e": -0.27, "largest_move_of_a_film_atom_Å": 0.07, "it_and_its_neighbours_Å": "Pd 0.00 0.00 0.16; Ru 0.68 0.07 -2.41; Ru -1.69 1.18 -1.61; Ru -1.39 -1.52 -1.61; Ru 2.31 -1.14 -0.76; Ru 2.01 1.61 -0.76; Ru 0.32 -2.74 -0.01; Ru -0.28 2.75 -0.02"}}, {"site_under_the_outermost_atoms_Å": 0.8, "the_guest_lies": "in the site", "formation_energy_eV": {"rev-vdW-DF2": -0.12, "RPBE": -0.1, "BEEF-vdW": -0.1, "r²SCAN+rVV10": -0.08, "range": "0.04 eV, of values near zero", "signs": "agree"}, "energy_over_that_at_3.9_Å_eV": {"rev-vdW-DF2": -0.6, "RPBE": -0.62, "BEEF-vdW": -0.65, "r²SCAN+rVV10": -0.6, "range": "0.05 eV, 8% of their mean size", "signs": "agree"}, "in_rev-vdW-DF2": {"move_off_the_site_Å": 0.19, "height_over_the_clean_face's_outermost_atoms_Å": -0.59, "nearest_neighbours_Å": {"Ru": [2.68, 2.68, 2.73, 2.73, 2.73, 2.73, 2.73, 2.76, 2.76]}, "bader_charge_e": -0.27, "largest_move_of_a_film_atom_Å": 0.05, "it_and_its_neighbours_Å": "Pd 0.00 0.00 -0.59; Ru -2.36 1.14 -0.02; Ru -2.06 -1.62 -0.02; Ru 2.31 -1.12 -1.50; Ru 2.02 1.59 -1.50; Ru -1.63 1.18 -2.43; Ru 0.67 0.07 -3.23; Ru -1.34 -1.50 -2.43; Ru -0.38 2.72 -0.75; Ru 0.21 -2.74 -0.75"}}, {"site_under_the_outermost_atoms_Å": 2.3, "the_guest_lies": "in the site", "formation_energy_eV": {"rev-vdW-DF2": 0.68, "RPBE": 0.72, "BEEF-vdW": 0.74, "r²SCAN+rVV10": 0.74, "range": "0.06 eV, 8% of their mean size", "signs": "agree"}, "energy_over_that_at_3.9_Å_eV": {"rev-vdW-DF2": 0.2, "RPBE": 0.21, "BEEF-vdW": 0.19, "r²SCAN+rVV10": 0.22, "range": "0.03 eV, 15% of their mean size", "signs": "agree"}, "in_rev-vdW-DF2": {"move_off_the_site_Å": 0.05, "height_over_the_clean_face's_outermost_atoms_Å": -2.33, "nearest_neighbours_Å": {"Ru": [2.62, 2.62, 2.63, 2.64, 2.65, 2.68, 2.72, 2.73, 2.75, 2.75, 2.75, 2.75]}, "bader_charge_e": -0.22, "largest_move_of_a_film_atom_Å": 0.06, "it_and_its_neighbours_Å": "Pd 0.00 0.00 -2.33; Ru -0.10 1.40 -0.13; Ru 0.21 -1.39 -0.13; Ru 2.18 0.23 -0.87; Ru -1.31 -1.52 -4.06; Ru -1.61 1.20 -4.06; Ru 0.76 0.08 -4.90; Ru 2.08 1.59 -3.10; Ru 2.37 -1.11 -3.10; Ru -0.27 2.73 -2.30; Ru 0.32 -2.73 -2.30; Ru -2.04 -1.61 -1.42; Ru -2.34 1.14 -1.42"}}, {"site_under_the_outermost_atoms_Å": 3.9, "the_guest_lies": "in the site", "formation_energy_eV": {"rev-vdW-DF2": 0.48, "RPBE": 0.51, "BEEF-vdW": 0.56, "r²SCAN+rVV10": 0.52, "range": "0.08 eV, 15% of their mean size", "signs": "agree"}, "in_rev-vdW-DF2": {"move_off_the_site_Å": 0.01, "height_over_the_clean_face's_outermost_atoms_Å": -3.87, "nearest_neighbours_Å": {"Ru": [2.67, 2.67, 2.68, 2.71, 2.72, 2.72, 2.72, 2.72, 2.74, 2.74, 2.75, 2.75]}, "bader_charge_e": -0.26, "largest_move_of_a_film_atom_Å": 0.06, "it_and_its_neighbours_Å": "Pd 0.00 0.00 -3.87; Ru -1.61 1.20 -5.64; Ru -1.31 -1.52 -5.64; Ru 2.23 0.24 -2.40; Ru 0.73 0.08 -6.48; Ru -2.06 -1.60 -3.10; Ru -2.36 1.12 -3.10; Ru 0.14 -1.37 -1.52; Ru -0.16 1.37 -1.52; Ru 2.08 1.59 -4.69; Ru 2.37 -1.11 -4.69; Ru 0.29 -2.73 -3.87; Ru -0.30 2.73 -3.87"}}], "run_times": ["rev-vdW-DF2 single points on a crystal at several volumes in VASP, 2 runs (1 to 2 atoms): 370 to 374 s each on 16 vCPUs (AMD EPYC).", "RPBE single points on a crystal at several volumes in VASP, 2 runs (1 to 2 atoms): 25 to 45 s each on 16 vCPUs (AMD EPYC).", "BEEF-vdW single points on a crystal at several volumes in VASP, 2 runs (1 to 2 atoms): 225 to 384 s each on 16 vCPUs (AMD EPYC, Intel Xeon).", "r²SCAN+rVV10 single points on a crystal at several volumes in VASP, 2 runs (1 to 2 atoms): 84 to 132 s each on 16 vCPUs (AMD EPYC).", "a search with the learned potential PET-MAD, 5 runs (78 atoms): 47 to 67 s each on 16 vCPUs (AMD EPYC, Intel Xeon).", "rev-vdW-DF2 relaxation of a slab in VASP, with the learned potential PET-MAD choosing the steps, 6 runs (78 atoms): 1,661 to 2,507 s each on 16 vCPUs (AMD EPYC, Intel Xeon).", "rev-vdW-DF2 single point on a slab in VASP, with Bader's charges by critic2, 5 runs (78 atoms): 1,133 to 2,076 s each on 16 vCPUs (AMD EPYC, Intel Xeon).", "RPBE, BEEF-vdW and r²SCAN+rVV10 single points on a slab in VASP, 5 runs (78 atoms): 4,961 to 9,181 s each on 16 vCPUs (AMD EPYC, Intel Xeon).", "rev-vdW-DF2 test for spin in VASP, 5 runs (78 atoms): 2,540 to 4,811 s each on 16 vCPUs (AMD EPYC, Intel Xeon)."]}